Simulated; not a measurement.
{"formula": "LaMg9Pd3", "space_group": "C2/m", "property": "electric field gradients and quadrupole couplings", "method": {"name": "r²SCAN", "program": "our DFT code", "known_error": "In our tests on 74 crystals, 83 quadrupole couplings of various elements lay typically 10% from the measured ones, and within 25% four times in five, though small ones can be far off."}, "notes": ["The gradients are for atoms at rest. Vzz is the tensor's principal value of largest size. A coupling is the size of eQVzz/h, for the isotope's tabulated quadrupole moment Q (Stone, IAEA, INDC(NDS)-0833, 2021). A site's number counts its element's sites in the structure's order."], "caution": "Some of these results are doubtful; see the notes after them.", "values": {"sites": {"La": {"Vzz_1e21_V_per_m2": 6.73, "asymmetry": 0.06, "Vzz_axis": "at 87° to its shortest bond (to Mg)", "isotope": "139La", "quadrupole_coupling_size_MHz": 33.5, "highest_NQR_line_MHz": 7.18}, "Mg1": {"Vzz_1e21_V_per_m2": -1.12, "asymmetry": 0.98, "isotope": "25Mg", "quadrupole_coupling_size_MHz": 5.37, "highest_NQR_line_MHz": 1.43}, "Mg2": {"Vzz_1e21_V_per_m2": -1.31, "asymmetry": 0.77, "isotope": "25Mg", "quadrupole_coupling_size_MHz": 6.3, "highest_NQR_line_MHz": 1.73}, "Mg3": {"Vzz_1e21_V_per_m2": -0.94, "asymmetry": 0.62, "isotope": "25Mg", "quadrupole_coupling_size_MHz": 4.5, "highest_NQR_line_MHz": 1.27}, "Pd1": {"Vzz_1e21_V_per_m2": -3.99, "asymmetry": 0.68, "isotope": "105Pd", "quadrupole_coupling_size_MHz": 63.7, "highest_NQR_line_MHz": 17.8}, "Pd2": {"Vzz_1e21_V_per_m2": -9.6, "asymmetry": 0.54, "isotope": "105Pd", "quadrupole_coupling_size_MHz": 153, "highest_NQR_line_MHz": 43.7}}}, "structure": {"cell": {"a": 5.591, "b": 14.08, "c": 7.256, "beta": 111.15}, "sites": [["La", "2a", 0, 0, 0], ["Mg", "2c", 0, 0, 0.5], ["Mg", "8j", 0.0932, 0.3866, 0.214], ["Mg", "8j", 0.1627, 0.1785, 0.3287], ["Pd", "2d", 0, 0.5, 0.5], ["Pd", "4e", 0.25, 0.25, 0]], "relaxed_in": "r²SCAN", "starting_structure": "a calculated one from the Alexandria database"}, "ground_state": {"method": "r²SCAN", "program": "our DFT code", "energy_above_hull_meV_per_atom": 44, "magnetic_order": "none"}, "notes_on_the_results": {"notes": ["The gradient at Pd1 and Pd2 is what is left of large parts that cancel. In our repeats of gradients over 0.3 × 10²¹ V/m² that passed our other checks, our DFT code's and VASP's sizes differed by over a quarter at 3 of 36 sites of Pd and 12 of 55 of Pt.", "At Mg1, Mg2, Mg3, Pd1 and Pd2, a coarser mesh of k-points may change the gradient by up to a quarter, or by 0.04 × 10²¹ V/m² where it is small.", "Where the asymmetry is near 1, Vzz's sign and axis say little."]}, "run_times": {"this_property": ["Our DFT code, r²SCAN single point with electric field gradients, 2 runs (13 atoms): 18 s (375 k-points) and 30 s (756 k-points) on 16 vCPUs (AMD EPYC)."]}}